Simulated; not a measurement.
{"formula": "Zr2AuGa2", "space_group": "C2/m", "property": "Mössbauer parameters", "of": {"nucleus": "197Au"}, "method": {"name": "r²SCAN", "program": "dft", "known_error": "Those of linear gold(I) were 11 to 38% too small, and those of square-planar gold(III) up to 1.9 mm/s off, most of all where the measured one is near zero."}, "notes": ["Spin–orbit coupling is left out, which can move the gradients at and beside Au. In our tests it moved some heavy elements' by next to nothing, and Bi's in Bi₂Se₃ by over half.", "The line was fitted to shifts from −1.47 to +2.45 mm/s, so one outside that range may be further off."], "values": {"sites": {"Au": {"isomer_shift_mm_per_s": null, "quadrupole_splitting_mm_per_s": 1.77, "Vzz_1e21_V_per_m2": 16.3, "asymmetry": 0.36, "Vzz_axis": "at 76° to its shortest bond (to Ga)"}}}, "structure": {"cell": {"a": 10.309, "b": 4.139, "c": 9.805, "beta": 116.57}, "sites": [["Zr", "4i", 0.0059, 0, 0.1846], ["Zr", "4i", 0.1819, 0, 0.5977], ["Au", "4i", 0.2843, 0, 0.16], ["Ga", "4i", 0.3664, 0, 0.9377], ["Ga", "4i", 0.4634, 0, 0.6093]], "relaxed_in": "r²SCAN", "starting_structure": "a calculated one from the Alexandria database"}, "ground_state": {"method": "r²SCAN", "program": "dft", "energy_above_hull_meV_per_atom": 24, "magnetic_order": "none"}, "notes_on_the_results": {"notes": ["The parameters are for atoms at rest. Velocities are for the γ ray of 77.3 keV. The splitting has the sign of eQVzz, for the ground level's tabulated quadrupole moment Q of +547 mb (Stone, IAEA, INDC(NDS)-0833, 2021).", "At Au the isomer shift comes out as +4.29 mm/s.", "By Löwdin's projections in the DFT code, Au's d orbitals hold 9.49 electrons, and dxy + dx²−y² − (dxz + dyz)/2 − dz² is −0.04, with z along the axis of Vzz. These counts move charge from anions to cations, so they compare only between sites with like neighbours, and to about 0.03 electron. A positive imbalance makes Vzz more positive, but uneven p orbitals, which aren't counted, often outweigh it.", "The isomer shift is against a source in Pt, from the density at the nucleus by a straight line that is fitted to the measured shifts of 12 sites. It misses those by nearly a fifth of their range, so the shift isn't given as a value.", "The remaining notes are on the crystal's structure and ground state.", "Another structure of this formula, one from Alexandria in space group P4/mbm, lies 19 meV per atom below the crystal."]}, "run_times": {"this_property": ["r²SCAN single point with electric field gradients (10 atoms, 2,304 k-points): 27 s on 16 vCPUs (AMD EPYC).", "r²SCAN single point with electric field gradients on a coarser k-mesh as a check (10 atoms, 1,024 k-points): 1.8 min on 4 vCPUs (Intel Xeon).", "r²SCAN single point (10 atoms, 480 k-points): 12 s on 16 vCPUs (AMD EPYC).", "Together these used 18 vCPU-minutes."]}}